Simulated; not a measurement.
{"formula": "Ca3LaCr2Ti2O12", "space_group": "P1", "property": "band gap and magnetic moments under pressure", "method": {"name": "r²SCAN+U (U = 1 eV on Cr and 1.4 eV on Ti), from cells of slightly less and more volume with the shape and atoms relaxed, at 0 K", "program": "dft", "known_error": "In our tests of r²SCAN on nine mostly stiff crystals without moments, the gap's dE/d ln V was on average 1.0 eV from the measured one and its dE/dP 7 meV per GPa, though a soft crystal's error per GPa can be many times that, and those tests say nothing of a magnet's slopes."}, "notes": ["The remaining notes are on the crystal's structure and ground state.", "In our tests on oxides, the gap in r²SCAN with a U missed measured ones by 0.5 eV on average, and was about as often too wide as too narrow.", "r²SCAN+U can choose the wrong magnetic order, or give one to a crystal that really has none."], "values": {"gap_slope_with_pressure_meV_per_GPa": -10.6, "gap_slope_with_log_volume_eV": 2.01, "least_direct_gap_slope_with_log_volume_eV": null, "log_moment_slope_with_log_volume": 0.3, "hydrostatic_bulk_modulus_GPa": 190}, "structure": {"cell": {"a": 5.401, "b": 5.437, "c": 7.622, "alpha": 89.92, "beta": 89.95, "gamma": 89.36}, "sites": [["Ca", "1a", 0, 0, 0], ["Ca", "1a", 0.0176, 0.9307, 0.5034], ["Ca", "1a", 0.5019, 0.426, 0.5044], ["La", "1a", 0.514, 0.491, 0.001], ["Cr", "1a", 0.0101, 0.4631, 0.2561], ["Cr", "1a", 0.5082, 0.9653, 0.7498], ["Ti", "1a", 0.009, 0.4658, 0.7446], ["Ti", "1a", 0.5108, 0.9622, 0.259], ["O", "1a", 0.0683, 0.4437, 0.0066], ["O", "1a", 0.2221, 0.1826, 0.7113], ["O", "1a", 0.2219, 0.1883, 0.2934], ["O", "1a", 0.2947, 0.6746, 0.7179], ["O", "1a", 0.2978, 0.6783, 0.2889], ["O", "1a", 0.4354, 0.9631, 0.0044], ["O", "1a", 0.5826, 0.9745, 0.5009], ["O", "1a", 0.7251, 0.2516, 0.7807], ["O", "1a", 0.7268, 0.2468, 0.2205], ["O", "1a", 0.7977, 0.7449, 0.2105], ["O", "1a", 0.7951, 0.7487, 0.7941], ["O", "1a", 0.935, 0.4899, 0.4967]], "relaxed_in": "r²SCAN+U (U = 1 eV on Cr and 1.4 eV on Ti)", "starting_structure": "a calculated one from the Materials Project"}, "ground_state": {"method": "r²SCAN+U", "program": "dft", "energy_above_hull_meV_per_atom": 14, "band_gap_eV": 0.24, "magnetic_order": "antiferromagnetic"}, "notes_on_the_results": {"notes": ["With 1% less and more volume (steps of 0.01 in ln V), and the shape and atoms relaxed, in the same magnetic order, the pressure changes by +1.94 and −1.85 GPa, which is a bulk modulus of 190 GPa. Each 1% of volume changes a by 0.30%, b by 0.36% and c by 0.33%, and the angles too.", "The r²SCAN+U gap changes by −18 meV when squeezed and by +22 meV when stretched, so dE/d ln V is 2.01 eV and dE/dP is −10.6 meV per GPa.", "The least direct gap is given no slope, since the cell folds the bands of a smaller one.", "The integral of the spin density's size, which is 0.28 μB per atom, changes by −0.30% when squeezed and by +0.30% when stretched, so d ln m/d ln V is 0.30."]}, "run_times": {"this_property": ["r²SCAN+U relaxation in a fixed cell, 9 runs (40 atoms, 96 k-points, spin-polarised): from 2.3 min (2 steps) to 7.6 min (7 steps) on 16 vCPUs (AMD EPYC), summing to 48 min.", "r²SCAN+U single point with band energies, 3 runs (40 atoms, 96 k-points, spin-polarised): from 4.2 min (bands at 175 k-points) to 5.9 min (bands at 176 k-points) on 16 vCPUs (AMD EPYC), summing to 15 min.", "Together these used 17 vCPU-hours."]}}